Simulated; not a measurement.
{"material": "amorphous Hf₇₅Lu₂₅ oxide", "family": "amorphous high-κ oxides", "design": {"base": "Hf", "second": "Lu", "second_percent": 25, "third": null, "third_percent": 0, "fourth": null, "fourth_percent": 0, "nitrogen": 0}, "nominal_atomic_percent": {"Hf": 26.09, "Lu": 8.7, "O": 65.22}, "method": "One cell of this glass, which learned potentials quenched from the melt and DFT then relaxed. One cell's values scatter about the glass's. Springs kept the hot anions from pairing. So fast a quench leaves more disorder than a real glass has, and the composition may really crystallise or unmix. VASP then calculated the cells in r²SCAN+rVV10 at one k-point, without spin. A cell counts as relaxed if no force is over 0.15 eV/Å. A learned potential proposes how the ions follow a strain or a field, and directions in which it slides are pinned. That can leave one cell's modulus a fifth too high. The moduli are Voigt's averages, an upper bound. Neighbours are counted within 1.32 times the cation's usual distance to its three nearest anions, and their means are over the cations. The mean bond length averages each kind of bond's median. The formation energy is from the elements' crystals and molecules, whose runs had their own cutoff and k-meshes, with no correction. The electrons' responses are plain r²SCAN's. The spectrum is of independent electrons on a finer mesh, with the empty bands raised by HSE06's shift. Tauc's line is fitted where α is 30,000 to 200,000 per cm, and no gap is given where it ends well below the cells' lowest transitions. The index is at 633 nm, from ε∞ in a finite field, with that spectrum's dispersion.", "check_against_measurements": {"summary": "Against measurements on dense films and bulk glasses of oxides and oxynitrides, this method's mean error, and its root-mean-square error in a change, were: density 1% low and 5% (45 cases); Young's modulus 18% low and 21% (29 cases); index 1% high and 3% (34 cases); dielectric constant κ 3% low and 37% (76 cases); Tauc gap 13% low and 23% (31 cases, and 1 with no value). Over amorphous materials of all sorts, they were 1% high and 2% for 50 bond lengths, and 1% high and 13% for 53 coordination numbers. No formation energy or thermal conductivity was compared.", "properties": {"density": {"bar": "met", "least_change_taken_as_resolved": "12%"}, "Young's modulus": {"bar": "missed, with an error in a change of 21% (23% among films), against a bar of 11% and 64% for predicting no change", "least_change_taken_as_resolved": "26%"}, "refractive index": {"bar": "missed, with an error in a change of 4.1% among films, against a bar of 3.5% and 19% for predicting no change", "least_change_taken_as_resolved": "7%"}, "dielectric constant κ": {"bar": "missed, with an error in a change of 37% (45% among films), against a bar of 15% and 90% for predicting no change", "least_change_taken_as_resolved": "57%"}, "Tauc gap": {"bar": "missed, with an error in a change of 23%, against a bar of 9% and 39% for predicting no change", "least_change_taken_as_resolved": "26%"}, "mean bond length": {"bar": "missed, with an error in a change of 2.7% among films, against a bar of 2% and 22% for predicting no change", "least_change_taken_as_resolved": "4%"}, "mean coordination number": {"bar": "missed, with an error in a change of 13% (15% among films), against a bar of 10% and 69% for predicting no change", "least_change_taken_as_resolved": "17%"}}}, "atoms_in_the_cell": {"Hf": 26, "Lu": 8, "O": 64}, "density_g_per_cm3": 9.27, "youngs_modulus_gpa": 114.094, "mean_coordination": 6.235, "mean_bond_length_angstrom": 2.126, "formation_energy_ev_per_atom": -3.726, "static_dielectric_constant": 18.944, "refractive_index": 2.045, "tauc_gap_ev": 5.612, "bulk_modulus_gpa": 108.199, "shear_modulus_gpa": 43.079, "electronic_dielectric_constant": 4.064, "hse06_gap_between_levels_at_gamma_ev": 5.588, "failures": [], "structure_from_the_learned_potential": {"cubic_cell_side_angstrom": 10.842, "positions_angstrom": {"Hf": [[8.552, 6.38, 10.666], [6.702, 9.09, 3.795], [2.374, 2.621, 10.7], [1.714, 9.944, 8.627], [8.242, 2.661, 4.482], [4.231, 6.644, 4.313], [0.963, 10.252, 0.895], [7.163, 5.784, 2.787], [5.882, 4.103, 10.033], [5.015, 9.604, 7.159], [2.204, 6.872, 0.031], [10.518, 2.371, 6.533], [6.891, 2.17, 1.637], [0.306, 4.627, 1.473], [9.154, 10.724, 2.675], [5.362, 4.098, 6.612], [0.718, 4.502, 8.912], [2.735, 9.983, 4.323], [8.433, 4.545, 7.839], [7.15, 1.073, 7.597], [7.374, 7.314, 6.362], [9.999, 10.081, 6.009], [2.634, 1.656, 7.037], [10.243, 7.46, 8.164], [1.068, 4.928, 4.949], [5.191, 7.299, 0.895]], "Lu": [[0.754, 7.944, 3.254], [4.114, 6.751, 8.029], [4.055, 4.224, 2.228], [9.613, 1.644, 10.222], [5.107, 1.3, 4.608], [1.101, 2.008, 3.376], [6.982, 10.259, 10.657], [4.199, 0.005, 1.613]], "O": [[3.561, 10.805, 6.004], [4.685, 4.602, 8.42], [9.093, 3.724, 5.978], [1.888, 4.889, 10.627], [9.231, 5.343, 1.385], [7.255, 7.142, 1.088], [2.039, 3.307, 1.817], [9.845, 3.0, 8.378], [0.103, 4.032, 3.398], [5.585, 8.212, 5.436], [2.016, 2.909, 8.636], [2.958, 0.996, 3.559], [4.238, 5.773, 6.134], [7.444, 1.128, 3.405], [10.365, 9.224, 1.943], [7.769, 3.799, 2.95], [9.099, 6.293, 7.037], [8.204, 0.506, 9.168], [2.313, 9.506, 2.271], [0.337, 0.134, 9.9], [7.507, 9.604, 2.054], [2.515, 0.797, 0.584], [4.957, 10.168, 3.57], [3.483, 6.56, 1.725], [2.799, 5.132, 3.979], [5.971, 7.852, 7.837], [4.213, 3.277, 0.07], [0.72, 9.882, 4.607], [9.788, 5.418, 9.276], [7.703, 7.087, 4.286], [5.128, 2.393, 2.69], [0.635, 4.547, 6.917], [9.993, 1.527, 4.422], [6.78, 3.088, 8.139], [5.589, 7.53, 2.924], [5.868, 10.652, 8.594], [0.769, 0.651, 7.059], [6.934, 5.343, 6.581], [8.419, 0.859, 0.991], [1.75, 8.822, 10.37], [0.003, 0.932, 1.876], [6.602, 2.61, 5.61], [4.08, 6.784, 10.112], [4.09, 2.628, 6.099], [0.815, 6.578, 1.521], [1.256, 6.569, 8.824], [5.788, 0.918, 0.563], [2.754, 7.972, 4.408], [9.301, 8.001, 9.801], [7.456, 3.121, 10.796], [3.282, 8.723, 7.844], [1.41, 2.653, 5.481], [0.184, 3.236, 10.751], [3.077, 0.517, 8.584], [8.686, 9.724, 4.442], [8.955, 0.925, 6.615], [5.518, 5.092, 3.753], [5.813, 5.102, 1.079], [0.42, 8.989, 7.365], [0.203, 6.606, 4.718], [8.773, 8.73, 6.932], [5.108, 9.206, 0.481], [7.235, 5.541, 9.383], [6.295, 10.808, 6.032]]}}, "structure_relaxed_by_dft": {"cubic_cell_side_angstrom": 10.816, "positions_angstrom": {"Hf": [[8.576, 6.394, 10.637], [6.693, 9.076, 3.813], [2.363, 2.613, 10.664], [1.689, 9.952, 8.598], [8.219, 2.641, 4.487], [4.234, 6.638, 4.286], [0.952, 10.219, 0.885], [7.157, 5.775, 2.752], [5.882, 4.103, 10.009], [5.008, 9.522, 7.127], [2.22, 6.87, 0.067], [10.494, 2.355, 6.548], [6.882, 2.167, 1.634], [0.315, 4.621, 1.476], [9.134, 10.695, 2.686], [5.344, 4.098, 6.609], [0.758, 4.513, 8.887], [2.753, 9.954, 4.312], [8.42, 4.522, 7.84], [7.119, 1.061, 7.55], [7.334, 7.256, 6.348], [9.981, 10.043, 5.992], [2.641, 1.654, 7.023], [10.225, 7.437, 8.11], [1.057, 4.91, 4.936], [5.19, 7.304, 0.889]], "Lu": [[0.759, 7.929, 3.265], [3.872, 6.7, 8.002], [4.04, 4.211, 2.221], [9.581, 1.668, 10.231], [5.103, 1.281, 4.6], [1.093, 1.986, 3.366], [6.963, 10.222, 10.606], [4.194, 0.055, 1.614]], "O": [[3.565, 10.784, 5.996], [4.673, 4.607, 8.413], [9.08, 3.697, 5.978], [1.893, 4.897, 10.628], [9.202, 5.343, 1.402], [7.243, 7.154, 1.04], [2.027, 3.292, 1.815], [9.844, 3.018, 8.382], [0.082, 4.016, 3.394], [5.532, 8.15, 5.395], [2.032, 2.925, 8.599], [2.959, 0.994, 3.549], [4.198, 5.739, 6.107], [7.398, 1.112, 3.418], [10.327, 9.199, 1.938], [7.739, 3.778, 2.95], [9.056, 6.261, 7.026], [8.178, 0.537, 9.132], [2.299, 9.473, 2.259], [0.329, 0.164, 9.877], [7.473, 9.58, 2.065], [2.487, 0.8, 0.59], [4.914, 10.114, 3.567], [3.483, 6.558, 1.743], [2.772, 5.123, 3.946], [5.89, 7.77, 7.794], [4.201, 3.279, 0.062], [0.717, 9.88, 4.585], [9.818, 5.461, 9.245], [7.68, 7.071, 4.277], [5.098, 2.35, 2.663], [0.633, 4.56, 6.901], [9.955, 1.497, 4.409], [6.756, 3.083, 8.146], [5.604, 7.497, 2.904], [5.854, 10.612, 8.544], [0.789, 0.641, 7.06], [6.938, 5.291, 6.538], [8.38, 0.849, 1.011], [1.711, 8.797, 10.332], [10.794, 0.937, 1.852], [6.607, 2.563, 5.656], [4.084, 6.768, 10.093], [4.092, 2.619, 6.082], [0.804, 6.573, 1.528], [1.384, 6.55, 8.744], [5.781, 0.946, 0.518], [2.737, 7.946, 4.398], [9.307, 8.021, 9.751], [7.484, 3.129, 10.779], [3.238, 8.747, 7.803], [1.405, 2.654, 5.483], [0.202, 3.251, 10.72], [3.07, 0.546, 8.599], [8.675, 9.685, 4.439], [8.944, 0.911, 6.609], [5.507, 5.07, 3.742], [5.814, 5.102, 1.081], [0.43, 8.966, 7.327], [0.209, 6.611, 4.771], [8.761, 8.676, 6.914], [5.071, 9.205, 0.473], [7.256, 5.525, 9.375], [6.307, 10.708, 5.979]]}}, "run_times": ["melt and quench on the learned potential PET-MAD-S 1.6 (with VASP's single points, to correct its pressure), 6 runs (98 to 103 atoms): 3,678 to 25,086 s each on 4 vCPUs (AMD EPYC, Intel Xeon).", "r²SCAN+rVV10 relaxation in VASP, 6 runs (98 to 103 atoms): 1,223 to 3,238 s each on 16 vCPUs (AMD EPYC).", "r²SCAN response to a field in VASP, 4 runs (98 to 103 atoms): 2,653 to 4,739 s each on 16 vCPUs (AMD EPYC).", "r²SCAN+rVV10 force constants in VASP, 4 runs (98 to 103 atoms): 686 to 1,700 s each on 16 vCPUs (AMD EPYC, Intel Xeon).", "r²SCAN+rVV10 elastic constants in VASP, 6 runs (98 to 103 atoms): 1,211 to 3,989 s each on 16 vCPUs (AMD EPYC, Intel Xeon).", "HSE06 levels in VASP, 4 runs (98 to 103 atoms): 312 to 524 s each on 16 vCPUs (AMD EPYC, Intel Xeon).", "r²SCAN optical spectrum in VASP, 4 runs (98 to 103 atoms): 653 to 1,371 s each on 16 vCPUs (AMD EPYC, Intel Xeon)."]}